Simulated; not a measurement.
{"formula": "ThHfN2Se", "space_group": "P2_1/m", "property": "spin–orbit splittings at the band edges", "method": {"name": "r²SCAN with spin–orbit coupling", "program": "dft", "known_error": "In our tests on 11 semiconductors with no atom heavier than tellurium, r²SCAN's split-off energies were typically 5% under the measured ones (in Carrier and Wei, arXiv:cond-mat/0403409), while its gaps are usually too narrow, and its spin splittings have had only one test against measurement (Sakano et al., arXiv:1205.3005)."}, "notes": ["The bands, and so the gap, were made self-consistent with spin–orbit coupling, with no atom moved.", "The crystal has an inversion, which with time reversal keeps every level twofold, so no band's spins are split.", "Coordinates of k are in the reciprocal axes of the conventional cell.", "The remaining notes are on the crystal's structure and ground state.", "The gap in r²SCAN is typically 20 to 30% too narrow, by our tests."], "values": {"r²SCAN_gap_without_the_coupling_eV": 2.54, "r²SCAN_gap_with_the_coupling_eV": 2.54, "valence_top_at": "zone-boundary point k = (0.5, 0, −0.5)", "conduction_bottom_at": "near k = (0.5, 0.42, 0)", "valence_spin_splitting_meV": 0, "valence_spin_splitting_coefficient_α_eV_Å": 0, "conduction_spin_splitting_meV": 0, "conduction_spin_splitting_coefficient_α_eV_Å": 0}, "structure": {"cell": {"a": 7.193, "b": 4.138, "c": 7.718, "beta": 117.47}, "sites": [["Th", "2e", 0.2301, 0.25, 0.0512], ["Hf", "2e", 0.6868, 0.25, 0.5553], ["N", "2e", 0.3655, 0.25, 0.4025], ["N", "2e", 0.8627, 0.25, 0.8644], ["Se", "2e", 0.7379, 0.25, 0.2381]], "relaxed_in": "r²SCAN", "starting_structure": "a calculated one from the Alexandria database"}, "ground_state": {"method": "r²SCAN", "program": "dft", "energy_above_hull_meV_per_atom": 44, "magnetic_order": "none"}, "notes_on_the_results": {"notes": ["Without the coupling, neither edge is a threefold level that lies clear of the other bands, so no split-off energy is given."]}, "run_times": {"this_property": ["r²SCAN+SOC single point with band energies (10 atoms, 48 k-points, with a search for the band edges over many further k-points): 22 s on 16 vCPUs (Intel Xeon)."]}}